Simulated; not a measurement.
{"formula": "Zr2Mn2Ge2C", "space_group": "I4/mmm", "property": "magnetic ground state among collinear orders", "method": {"name": "r²SCAN", "program": "dft", "known_error": "On metals of V to Ni other than oxides and halides in our tests, it told rightly whether a magnet has a net moment or is an antiferromagnet in 82 of 96, made strong magnets' net moments 14% too large on average, and gave moments to 13 of 22 that have no magnetic order. Its competing phases and elements may have used any of our builds. Put on one zero, their energies agreed within 0.13 meV per atom in nine of ten, but about one magnetic run in fifty ended in another state."}, "notes": ["The moments are spins alone, and a site's is that within a sphere whose radius is about 0.4 of its atom's shortest bond.", "Plain r²SCAN's moments in the antiferromagnetic metals that we tested were about right where the measured ones are large, but 1 to 2 μB too high where those are about 2 μB or less. Plain r²SCAN also gives moments, small or large, to many metals that have no magnetic order."], "caution": "Some of these results are doubtful; see the notes after them.", "structure": {"cell": {"a": 3.934, "c": 13.997}, "sites": [["Zr", "4e", 0, 0, 0.1658], ["Mn", "4c", 0, 0.5, 0], ["Ge", "4e", 0, 0, 0.3668], ["C", "2a", 0, 0, 0]], "relaxed_in": "r²SCAN", "starting_structure": "a calculated one from the Alexandria database"}, "values": {"magnetic_order": "antiferromagnetic", "kind_of_order_is_decided_in_this_method": true, "net_moment_μB_per_formula_unit": 0.0, "site_moments_μB": {"Mn": [2.75, -2.75]}, "list_of_orders": [{"order": "the ground state's order (spins opposed in half of the Mn–Mn pairs at 2.79 Å, all of the other Mn–Mn pairs at 3.95 Å and none of the Mn–Mn pairs at 7.01 Å)", "energy_meV_per_magnetic_atom": -6.4}, {"order": "parallel spins", "energy_meV_per_magnetic_atom": 0}, {"order": "spins opposed in none of the Mn–Mn pairs at 2.79 Å, none of the other Mn–Mn pairs at 3.95 Å and half of the Mn–Mn pairs at 7.01 Å", "energy_meV_per_magnetic_atom": 7.6}, {"order": "spins opposed in all of the Mn–Mn pairs at 2.79 Å, none of the other Mn–Mn pairs at 3.95 Å and all of the Mn–Mn pairs at 7.01 Å", "energy_meV_per_magnetic_atom": 40}]}, "ground_state": {"method": "r²SCAN", "program": "dft", "energy_above_hull_meV_per_atom": 17}, "notes_on_the_results": {"notes": ["By their coarse meshes of k-points, the list's energies can be several meV off.", "Spins are opposed in half of the Mn–Mn pairs at 2.78 Å and in all at 3.93 Å. The spins form alternating (110) layers, 2.8 Å apart.", "This is the lowest state found from ten collinear starts. The list's distances and energies, per Mn, are from rougher runs with fewer k-points, on the structure relaxed from parallel spins. With the two compared states relaxed and with the full k-points, this state lies 9.7 meV per Mn below parallel spins. The list leaves out further states, from +19.1 up."]}}